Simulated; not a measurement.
{"formula": "C19H12O2S", "space_group": "P-1", "property": "band gap", "method": {"name": "HSE06, without phonons or spin–orbit coupling, but for the values that name the coupling", "program": "dft", "known_error": ""}, "notes": ["Coordinates of k are in the reciprocal axes of the conventional cell."], "values": {"band_gap_eV": 1.98, "gap_type": "direct", "valence_top_at": "zone-boundary point k = (−0.5, 0.5, 0.5)", "conduction_bottom_at": "zone-boundary point k = (−0.5, 0.5, 0.5)", "least_direct_gap_eV": 1.98, "band_gap_with_spin_orbit_eV": 1.98}, "structure": {"cell": {"a": 5.997, "b": 7.34, "c": 15.32, "alpha": 97.71, "beta": 99.57, "gamma": 95.76}, "sites": [["C", "2i", 0.0036, 0.0986, 0.2852], ["C", "2i", 0.014, 0.5398, 0.2053], ["C", "2i", 0.0252, 0.0108, 0.1317], ["C", "2i", 0.0603, 0.1812, 0.38], ["C", "2i", 0.0741, 0.3107, 0.5616], ["C", "2i", 0.0844, 0.6276, 0.2939], ["C", "2i", 0.087, 0.3827, 0.6556], ["C", "2i", 0.1285, 0.101, 0.2171], ["C", "2i", 0.127, 0.7928, 0.49], ["C", "2i", 0.1292, 0.8555, 0.5792], ["C", "2i", 0.1965, 0.0808, 0.8854], ["C", "2i", 0.2125, 0.5365, 0.8137], ["C", "2i", 0.2202, 0.9929, 0.732], ["C", "2i", 0.2421, 0.6589, 0.9782], ["C", "2i", 0.2597, 0.2786, 0.4305], ["C", "2i", 0.2641, 0.3414, 0.5204], ["C", "2i", 0.312, 0.9736, 0.6472], ["C", "2i", 0.3221, 0.083, 0.8164], ["C", "2i", 0.3518, 0.6303, 0.8968], ["H", "2i", 0.0602, 0.6688, 0.9621], ["H", "2i", 0.1205, 0.0146, 0.0776], ["H", "2i", 0.1259, 0.5307, 0.1567], ["H", "2i", 0.2534, 0.7002, 0.3199], ["H", "2i", 0.2669, 0.5411, 1.0142], ["H", "2i", 0.275, 0.8277, 0.4604], ["H", "2i", 0.2708, 0.1509, 0.9526], ["H", "2i", 0.3001, 0.1725, 0.228], ["H", "2i", 0.3287, 0.7842, 0.0218], ["H", "2i", 0.4103, 0.3028, 0.4013], ["H", "2i", 0.4217, 0.4149, 0.5604], ["H", "2i", 0.4948, 0.1534, 0.8278], ["O", "2i", 0.4428, 0.3205, 0.0982], ["O", "2i", 0.4955, 0.0434, 0.6355], ["S", "2i", 0.3369, 0.4999, 0.7199]], "relaxed_in": "r²SCAN+rVV10", "starting_structure": "a measured one from the Crystallography Open Database"}, "ground_state": {"method": "r²SCAN+rVV10", "program": "dft", "energy_above_hull_meV_per_atom": 194, "band_gap_eV": 1.42, "magnetic_order": "none"}, "notes_on_the_results": {"notes": ["The valence bands are as high at the zone-boundary point k = (0, 0.5, 0), to within 0.01 eV.", "Spin–orbit coupling doesn't change the gap in r²SCAN on this structure, and so is taken not to change HSE06's.", "The remaining notes are on the crystal's structure and ground state.", "Its volume ends 7% smaller than in the measured structure from which it began. The calculation leaves out thermal and zero-point expansion."]}, "run_times": {"this_property": ["HSE06 single point with band energies (68 atoms, 18 k-points, bands at 7 k-points): 47 s on 32 vCPUs (Intel Xeon).", "r²SCAN single point, 2 runs (68 atoms): 12 s (18 k-points) and 20 s (70 k-points) on 16 vCPUs.", "r²SCAN single point with band energies, 3 runs (68 atoms, 18 k-points): from 12 s (bands at 15 k-points) to 23 s (bands at 54 k-points) on 16 vCPUs, summing to 50 s.", "r²SCAN+SOC single point with band energies (68 atoms, 18 k-points, with a search for the band edges over many further k-points): 36 s on 16 vCPUs (AMD EPYC).", "Together these used 57 vCPU-minutes.", "Of these, the runs added for a study of the band edges with spin–orbit coupling (methods run: r²SCAN, r²SCAN+SOC) used 31 vCPU-minutes.", "A calculation may also rest on runs that weren't added for it."]}}